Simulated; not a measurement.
{"formula": "SbSe", "space_group": "Imm2", "property": "plasma frequency and Fermi velocity", "method": {"name": "r²SCAN+rVV10", "program": "The DFT code and BoltzTraP2 26.3.1", "known_error": "In our tests on 28 metals, its plasma frequencies missed the measured ones by 13% in the median and were mostly too high, most of all in the magnets Fe and FeSn, at 1.7 and 2.6 times the measured."}, "caution": "Some of these results are doubtful; see the notes after them.", "structure": {"cell": {"a": 3.934, "b": 14.348, "c": 4.164}, "sites": [["Sb", "4d", 0, 0.103, 0], ["Se", "4d", 0, 0.3623, 0.0863]], "relaxed_in": "r²SCAN+rVV10", "starting_structure": "a calculated one from the Alexandria database"}, "values": {"plasma_frequency_eV": null, "rms_fermi_velocity_1e5_m_per_s": null, "resistivity_times_mean_free_path_1e-16_ohm_m2": null}, "ground_state": {"method": "r²SCAN+rVV10", "program": "dft", "energy_above_hull_meV_per_atom": 93, "magnetic_order": "none"}, "notes_on_the_results": {"notes": ["The sums over the Fermi surface are at 300 K, without spin–orbit coupling. The plasma frequency is Drude's, unscreened. All electrons are taken to have one mean free path λ, which isn't calculated. Correlations that make electrons heavier are left out. The figures below failed a check, so they are only a guide, and aren't given as values.", "The plasma frequency is 0.88 eV along a, 0.70 along c and 0.35 along b, with a root mean square of 0.68. The root-mean-square velocity is 3.88 × 10⁵ m/s. On their own k-mesh, these sums have 0.035 states per eV and atom at the Fermi level.", "The resistivity times λ is 327 × 10⁻¹⁶ Ω m² along a, 381 along c and 1200 along b, with a harmonic mean of 459. A product of over 999 isn't given as a value, since it is only rough, and the k-mesh's noise can make it far too low.", "These figures aren't settled: between the two densest k-meshes that were used, the lowest, the middle and the highest plasma frequency differ by 0.01, 0.05 and 0.19 eV, and their root mean square by 15%.", "A check of the slopes at some points suggests that the interpolation makes the plasma frequency about 4% too low.", "The remaining notes are on the crystal's structure and ground state.", "Another structure of this formula, one built by analogy with a form of BiSe, in space group P-3m1, whose strongest bonds, judged by their lengths, form layers, lies 71 meV per atom below the crystal.", "The ground state's bands, in r²SCAN+rVV10, touch or overlap only slightly, and that functional can close a real gap."]}, "run_times": {"this_property": ["r²SCAN+rVV10 single point with band energies (4 atoms, 392 k-points, bands at 130 k-points): 17 s on 4 vCPUs (AMD EPYC).", "r²SCAN+rVV10 single point with band energies, 14 runs (4 atoms, 392 k-points): from 9 s (bands at 322 k-points) to 42 s (bands at 3,042 k-points) on 16 vCPUs (AMD EPYC), summing to 5.2 min.", "BoltzTraP2, band interpolation and Boltzmann transport, 4 runs (4 atoms, 3 bands): from 3 s (130 irreducible k-points) to 21 s (2,236 irreducible k-points) on 4 vCPUs (Intel Xeon), summing to 33 s.", "BoltzTraP2, band interpolation and Boltzmann transport, 2 runs (4 atoms, 3 bands): 95 s (6,084 irreducible k-points) and 8.3 min (12,926 irreducible k-points) on 32 vCPUs (AMD EPYC).", "Together these used 6.7 vCPU-hours."]}}